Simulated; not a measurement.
{"title": "On amorphous HfO₂ with 6.7 F per nm², one Hf atom takes 3 hfac in exchange for the surface's halide", "sort": "ligand exchange", "process": "A model of a step in thermal atomic layer etching. Materials and reagents are varied systematically, so this pair needn't be a known or workable etch.", "surface": "amorphous HfO₂ with 6.7 F per nm². The reacting atom is one of the top Hf atoms, chosen for its bonds to F. As prepared it has 5 F and 1 O as neighbours, of which 1 F is terminal. But the starting surface here is a rebuilt form that a search found, 0.21 eV below the prepared one in r²SCAN+rVV10, in which the Hf atom has 5 F and 1 O as neighbours. An O and an F beside that atom have traded sites.", "notation": "Each energy is that of its equation's right side less the left, so it's negative where energy is released. What isn't in square brackets is a gas. hfac is hexafluoroacetylacetonate.", "series": [{"series": "On fluorides and fluorinated surfaces, a metal atom takes 3 hfac in exchange for the surface's halide", "what_changes": "the surface", "here": "amorphous HfO₂ with 6.7 F per nm²"}, {"series": "On surfaces of HfO₂ that end in a halide, a metal atom takes 3 hfac in exchange for the surface's halide", "what_changes": "the face or the site", "here": "amorphous HfO₂ with 6.7 F per nm²"}, {"series": "On amorphous HfO₂ with 6.7 F per nm², one Hf atom takes 3 of an anionic ligand in exchange for the surface's halide", "what_changes": "the ligand", "here": "hfac"}, {"series": "On amorphous HfO₂ with 6.7 F per nm², one Hf atom takes one hfac after another", "what_changes": "their number", "here": 3}], "method": {"slab": "The slab was cut from a glass that the learned potential PET-MAD-S 1.6 quenched from the melt, and that r²SCAN+rVV10 relaxed to zero stress. Its lower part is held, and carries three split water molecules. That potential placed the water, and annealed the slab, and r²SCAN+rVV10 then chose among several forms. The top's F atoms took the places of the hydroxyls from four split water molecules. For this record DFT relaxed all but the 49 held atoms of the slab's 97 (Hf₂₈H₆O₅₅F₈), in a periodic cell of 11.05 by 10.82 Å at 92° (1.19 nm²) that is 32.5 Å high.", "dft": "Plane-wave PAW DFT in our DFT code, with a cutoff of 570 eV (around which the plane waves fade out), the Γ point alone, Gaussian smearing of 0.02 eV and a dipole correction. Each gas is one molecule in a box, at the same cutoff. Structures were converged on r²SCAN+rVV10's own forces, to 0.03 eV/Å unless a doubt says otherwise, by our optimiser, in which a learned potential only chooses the next point. Each energy is then a single point with a search for lower electronic states, magnetic ones included. The values in HSE06-D3(BJ), rev-vdW-DF2, RPBE and ωB97M-V are such single points on r²SCAN+rVV10's structures, and not those methods' own minima or saddles. RPBE has no dispersion term, so can put a state that dispersion binds, as it does a large adsorbed molecule, far too high.", "search": "Each changed surface was searched with the potential PET-MAD-S 1.6, learned from r²SCAN without spin, with D3(BJ) added, in 432 to 528 relaxations from random starts, short hot dynamics, ligands placed anew and hops of anions. Only forms in which every ligand is whole and bonded to the reacting atom, and no other metal atom has moved by over 1.6 Å, were counted. Those counts include a deeper search, from new starts and with more moves of anions, for the surface with 2 hfac on its Hf atom and 2 F fewer, the surface with 3 hfac on its Hf atom and 3 F fewer and the surface without its Hf atom and 4 F. The vacancy was also searched without the limit on moves, which gained 0.1 eV at most. More starts were then made from these states' forms and their relatives' (with other ligands, or more or fewer, on this slab or a like one), and most were first relaxed and ranked with a second learned potential. Such a start led DFT to the given form of [the starting surface]. This record's counts and times leave out that ranking, and the starts that weren't kept. Molecules' shapes and spins were searched with the learned potential OrbMol-v2. DFT relaxed the lowest one or few of each, and its own lowest is given. A lower form may exist."}, "known_errors": ["This sort missed our check against the temperatures at which chlorosilanes and TiCl₄ begin to etch fluoride powders, which tests only an order. Over 17 cases, the energy of an atom's whole removal from one flat face in r²SCAN+rVV10 put 28 of 38 like pairs (74%) in the measured order, where the mark was 75% and chance gives 50%. Those cases rest on seven slabs, and no other ligand or sort of surface was tested.", "A search with twice the effort and another seed led DFT to a form of one of the changed surfaces over 0.1 eV lower in 11 of 46 repeated cases (by up to 1.33 eV). Those repeats were made without any deeper search. On halides, slabs with 1.5 to 2.1 times the atoms changed 12 cases' energies by 0.076 eV on average (2.1% of their mean size), and by at most 0.22. VASP, on the same structures and where it found the same total moments, changed 26 cases' energies by 0.035 eV on average (1.3% of their mean size), and by at most 0.18. A finer k-mesh changed 24 cases' energies by 0.007 eV on average (0.2% of their mean size), and by at most 0.08.", "With two or more ligands on the atom, one search alone can miss a far lower form. ", "Molecules and crystals passed our check of the changes between like cases, against measured or tabulated enthalpies, which include the vibrations that these energies lack. r²SCAN+rVV10's mean errors, with their shares of the enthalpies' mean size, were 0.17 eV (5%) for 19 sublimations of halides, 0.10 eV (9%) for 13 gaseous dimers and adducts, 0.31 eV (33%) for 9 gas reactions that each exchange two to four F for Cl (half of it from InF₃ alone) and 0.33 eV (35%) for 4 reactions that form gaseous acetylacetonates. In the first two groups its values mostly lie above the enthalpies. On r²SCAN+rVV10's structures the four shares were 4, 8, 50 and 52% in HSE06-D3(BJ); 11, 10, 39 and 46% in rev-vdW-DF2; 43, 42, 41 and 53% in RPBE; 4, 5, 35 and 24% in ωB97M-V.", "Energies are electronic ones, extrapolated to no smearing, with no zero-point, thermal or entropy terms and no spin–orbit coupling. They hold for this slab and coverage, and the slab's size wasn't varied for this case.", "These are differences between minima. No barrier was calculated, nor any decomposition of the ligands, and each gas is the one written molecule, though some would condense or form larger ones."], "doubts": ["This is one patch of 1.2 nm² of one glass, whose sites differ from each other and from other patches'.", "Some of these results are doubtful; see the notes after them."], "values": [{"quantity": "energy to take up the last ligand from its acid", "definition": "[the surface with 2 hfac on its Hf atom and 2 F fewer] + Hhfac → [the surface with 3 hfac on its Hf atom and 3 F fewer] + HF", "eV": {"r²SCAN+rVV10": -0.03, "HSE06-D3(BJ)": 0.05, "rev-vdW-DF2": 0.1, "RPBE": 0.96, "ωB97M-V": -0.03}, "agreement": "The 4 methods with dispersion lie on both sides of zero, and span 0.13 eV."}, {"quantity": "energy for the atom to leave with its ligands", "definition": "[the surface with 3 hfac on its Hf atom and 3 F fewer] → [the surface without its Hf atom and 4 F] + HfF(hfac)₃", "eV": {"r²SCAN+rVV10": 4.51, "HSE06-D3(BJ)": 4.09, "rev-vdW-DF2": 3.3, "RPBE": -0.38, "ωB97M-V": 4.67}, "agreement": "The 4 methods with dispersion agree on the sign, and span 1.37 eV, or 30% of r²SCAN+rVV10's value. RPBE, without dispersion, has the opposite sign to r²SCAN+rVV10."}, {"quantity": "energy for the atom to leave as its plain halide", "definition": "[the starting surface] → [the surface without its Hf atom and 4 F] + HfF₄", "eV": {"r²SCAN+rVV10": 4.53, "HSE06-D3(BJ)": 4.27, "rev-vdW-DF2": 3.63, "RPBE": 1.97, "ωB97M-V": 4.66}, "agreement": "The 4 methods with dispersion agree on the sign, and span 1.03 eV, or 23% of r²SCAN+rVV10's value. RPBE, without dispersion, has the same sign as r²SCAN+rVV10."}, {"quantity": "energy of the whole removal from this site", "definition": "[the starting surface] + 3 Hhfac → [the surface without its Hf atom and 4 F] + HfF(hfac)₃ + 3 HF", "eV": {"r²SCAN+rVV10": 3.92, "HSE06-D3(BJ)": 3.81, "rev-vdW-DF2": 3.38, "RPBE": 2.79, "ωB97M-V": 3.9}, "agreement": "The 4 methods with dispersion agree on the sign, and span 0.54 eV, or 14% of r²SCAN+rVV10's value. RPBE, without dispersion, has the same sign as r²SCAN+rVV10."}], "notes": ["With 2 hfac, 1 of the surface's own O has changed site. That state's energy includes this, on which the methods can differ much.", "In the search for the surface with 3 hfac on its Hf atom and 3 F fewer, the learned potential met a form 0.68 eV below its own lowest, in which a ligand was no longer bonded to the reacting atom, and which DFT didn't calculate. That form was passed over, so the state may be metastable.", "With 3 hfac, 1 of the surface's own O has changed site. That state's energy includes this, on which the methods can differ much.", "Around the vacancy, 1 of the surface's own O has changed site. That state's energy includes this, on which the methods can differ much."], "states": {"about": "All of these are r²SCAN+rVV10's, unless a key names another method. An atom's number is its place in the cell, and a bonded neighbour is any atom within about 1.3 times the sum of the covalent radii. A slab's gap and edges are those of the whole thin slab at its k-points, surface states and underside included, so they aren't the material's own. Where a molecule has no bound empty level, its LUMO is a state of its box. The dipole is the whole cell's, and is positive where its positive end is on top. Numbers differ from state to state. Positions are those of the reacting atom, its ligands and their bonded neighbours, or of the atoms around a vacancy, with the vacuum along +z.", "each": [{"state": "the starting surface", "formula": "Hf₂₈H₆O₅₅F₈", "other_starts_relaxed_by_dft_lie_higher_by_eV": [0.21], "bonded_neighbours_Å": {"Hf55": "F97 1.88, F72 2.07, F94 2.12, F96 2.16, F95 2.20, O81 1.94"}, "bonds_that_tie_it_to_the_surface_Å": {"Hf55": [1.94, 2.07, 2.12, 2.16, 2.2]}, "bader_charges_e": {"Hf55": 2.83}, "gap_eV": {"r²SCAN+rVV10": 4.42, "HSE06-D3(BJ)": 5.53}, "band_edges_from_the_vacuum_eV": {"r²SCAN+rVV10": {"highest_filled": -7.47, "lowest_empty": -3.05}, "HSE06-D3(BJ)": {"highest_filled": -8.19, "lowest_empty": -2.66}}, "dipole_e_Å": -0.63, "positions_Å": "Hf55 4.42 5.08 17.03; F72 5.22 3.18 17.17; O81 6.02 6.02 16.47; F94 3.00 6.65 17.15; F95 2.74 3.65 16.98; F96 3.51 5.46 15.11; F97 4.49 5.29 18.90"}, {"state": "the surface with 2 hfac on its Hf atom and 2 F fewer", "formula": "Hf₂₈C₁₀H₈O₅₉F₁₈", "other_starts_relaxed_by_dft_lie_higher_by_eV": [0.08, 0.09, 0.12], "bonded_neighbours_Å": {"Hf55": "O81 1.94, O122 2.13, O96 2.14, F70 2.06, F95 2.13, F94 2.17, F72 2.18"}, "bonds_that_tie_it_to_the_surface_Å": {"Hf55": [1.94, 2.06, 2.13, 2.17, 2.18]}, "ligands'_bonds_to_metal_atoms_Å": ["hfac: O96–Hf55 2.14, O108–Hf71 2.21", "hfac: O110–Hf79 2.12, O122–Hf55 2.13"], "rise_from_its_starting_place_Å": -0.06, "bader_charges_e": {"Hf55": 2.84, "O96": -1.24, "O108": -1.24, "O110": -1.26, "O122": -1.24, "sum over the ligands": -1.54}, "gap_eV": {"r²SCAN+rVV10": 2.31, "HSE06-D3(BJ)": 3.35}, "dipole_e_Å": 0.06}, {"state": "the surface with 3 hfac on its Hf atom and 3 F fewer", "formula": "Hf₂₈C₁₅H₉O₆₁F₂₃", "other_starts_relaxed_by_dft_lie_higher_by_eV": [0.14, 0.23], "bonded_neighbours_Å": {"Hf55": "O80 1.94, O121 2.16, O95 2.24, O123 2.26, F70 2.07, F94 2.07, F93 2.11"}, "bonds_that_tie_it_to_the_surface_Å": {"Hf55": [1.94, 2.07, 2.07, 2.11]}, "ligands'_bonds_to_metal_atoms_Å": ["hfac: O95–Hf55 2.24, O107–Hf71 2.19", "hfac: O109–Hf78 2.12, O121–Hf55 2.16", "hfac: O123–Hf55 2.26, O135–Hf73 2.10"], "rise_from_its_starting_place_Å": 0.13, "bader_charges_e": {"Hf55": 2.83, "O95": -1.22, "O107": -1.26, "O109": -1.25, "O121": -1.25, "O123": -1.21, "O135": -1.27, "sum over the ligands": -2.32}, "gap_eV": {"r²SCAN+rVV10": 2.23, "HSE06-D3(BJ)": 3.26}, "band_edges_from_the_vacuum_eV": {"r²SCAN+rVV10": {"highest_filled": -6.47, "lowest_empty": -4.24}, "HSE06-D3(BJ)": {"highest_filled": -7.15, "lowest_empty": -3.89}}, "dipole_e_Å": 0.02, "positions_Å": "Hf55 4.55 6.03 17.16; F70 6.14 5.12 16.22; Hf71 7.42 6.58 15.35; Hf73 4.77 1.44 15.91; Hf78 1.84 3.26 15.14; O80 3.42 5.47 15.68; F93 2.99 7.45 17.14; F94 5.49 7.43 15.97; O95 4.95 7.44 18.85; C96 5.75 7.99 19.63; C97 5.17 8.57 20.95; F98 5.75 9.74 21.25; F99 3.86 8.75 20.89; F100 5.42 7.73 21.97; C101 7.14 8.12 19.53; C102 7.90 7.61 18.49; C103 9.42 7.88 18.53; F104 9.72 8.80 17.59; F105 10.12 6.77 18.27; F106 9.84 8.36 19.70; O107 7.48 6.97 17.50; H108 7.65 8.63 20.33; O109 1.76 2.94 17.24; C110 1.00 3.09 18.23; C111 -0.25 2.20 18.20; F112 0.07 0.91 18.14; F113 -0.96 2.49 17.07; F114 -1.07 2.39 19.24; C115 1.17 3.98 19.28; C116 2.19 4.93 19.29; C117 2.18 5.97 20.42; F118 1.28 5.70 21.37; F119 1.90 7.17 19.92; F120 3.39 6.01 21.01; O121 3.12 5.05 18.46; H122 0.45 3.99 20.08; O123 5.78 4.88 18.66; C124 5.99 4.13 19.62; C125 7.17 4.55 20.54; F126 6.79 5.54 21.35; F127 7.60 3.54 21.30; F128 8.20 4.98 19.80; C129 5.31 2.96 19.98; C130 4.65 2.16 19.06; C131 3.97 0.89 19.56; F132 4.01 0.77 20.89; F133 4.57 -0.18 19.01; F134 2.68 0.87 19.19; O135 4.64 2.33 17.80; H136 5.42 2.58 20.99"}, {"state": "Hhfac", "formula": "C₅H₂O₂F₆", "bonded_neighbours_Å": {"H1": "O14 1.01"}, "bader_charges_e": {"H1": 0.65, "O14": -1.16}}, {"state": "HF", "formula": "HF", "bonded_neighbours_Å": {"H1": "F2 0.92"}, "bader_charges_e": {"H1": 0.72, "F2": -0.72}}, {"state": "the surface without its Hf atom and 4 F", "formula": "Hf₂₇H₆O₅₅F₄", "other_starts_relaxed_by_dft_lie_higher_by_eV": [0.21, 0.35, 0.42], "bonded_neighbours_Å": {"F92": "Hf82 1.91", "Hf82": "F92 1.91, O81 1.96, O67 1.99, O76 2.11, O54 2.18", "Hf77": "O23 2.00, O51 2.01, O73 2.07, O76 2.15, O53 2.24, O64 2.26", "Hf72": "O23 1.98, O57 1.99, O51 2.07, O65 2.08, F80 2.23, F75 2.34", "Hf70": "F69 1.89, O55 2.01, O78 2.05, O60 2.07, O66 2.11", "Hf24": "O44 2.00, O64 2.01, O25 2.02, O51 2.08, O10 2.11, O79 2.23", "O79": "Hf48 1.99, Hf38 2.20, Hf24 2.23", "Hf38": "O34 1.99, O29 2.05, O10 2.09, O55 2.13, O79 2.20, O83 2.29, O44 2.34"}, "gap_eV": {"r²SCAN+rVV10": 4.35, "HSE06-D3(BJ)": 5.45}, "dipole_e_Å": -0.44, "positions_Å": "Hf24 4.00 3.95 12.77; Hf38 6.21 5.76 11.69; Hf70 7.59 6.55 15.21; Hf72 4.60 1.57 15.97; Hf77 2.01 3.12 15.26; O79 4.14 6.14 12.36; Hf82 1.89 7.03 15.51; F92 3.17 6.84 16.91"}, {"state": "HfF(hfac)₃", "formula": "HfC₁₅H₃O₆F₁₉", "other_starts_relaxed_by_dft_lie_higher_by_eV": [0.08], "bonded_neighbours_Å": {"Hf1": "F2 1.90, O3 2.13, O29 2.13, O31 2.13, O43 2.17, O17 2.18, O15 2.18"}, "bader_charges_e": {"Hf1": 2.8, "F2": -0.69, "O3": -1.21, "O15": -1.22, "O17": -1.22, "O29": -1.21, "O31": -1.21, "O43": -1.22}, "homo_lumo_gap_eV": {"r²SCAN+rVV10": 3.24, "HSE06-D3(BJ)": 4.09}, "positions_Å": "Hf1 9.85 10.78 11.49; F2 8.21 10.35 12.36; O3 10.42 8.97 12.46; C4 11.38 8.16 12.30; C5 11.59 7.21 13.49; F6 10.48 6.50 13.71; F7 11.87 7.93 14.58; F8 12.60 6.36 13.28; C9 12.20 8.06 11.18; C10 11.95 8.88 10.08; C11 12.79 8.73 8.81; F12 12.00 8.43 7.77; F13 13.72 7.78 8.92; F14 13.40 9.89 8.54; O15 11.07 9.77 10.00; H16 12.98 7.32 11.14; O17 10.47 12.43 10.23; C18 10.36 12.64 8.99; C19 11.25 13.78 8.49; F20 10.93 14.92 9.12; F21 11.13 13.99 7.17; F22 12.53 13.51 8.76; C23 9.53 11.96 8.11; C24 8.68 10.98 8.59; C25 7.71 10.27 7.63; F26 7.83 10.71 6.38; F27 6.45 10.45 8.03; F28 7.97 8.95 7.64; O29 8.59 10.58 9.79; H30 9.52 12.22 7.06; O31 9.61 12.52 12.70; C32 10.40 13.42 13.09; C33 9.69 14.68 13.62; F34 10.56 15.62 14.01; F35 8.92 14.36 14.66; F36 8.92 15.20 12.65; C37 11.79 13.36 13.08; C38 12.42 12.19 12.67; C39 13.95 12.07 12.74; F40 14.29 11.07 13.55; F41 14.53 13.19 13.18; F42 14.43 11.80 11.52; O43 11.86 11.15 12.23; H44 12.37 14.19 13.45"}, {"state": "HfF₄", "formula": "HfF₄", "bonded_neighbours_Å": {"Hf1": "F5 1.89, F2 1.89, F4 1.89, F3 1.89"}, "bader_charges_e": {"Hf1": 2.78, "F5": -0.69}}]}, "notes_on_the_results": {"doubts": ["In the surface with 2 hfac on its Hf atom and 2 F fewer the ligands come within 3.0 Å of their periodic images, so its energy is that of a crowded layer.", "In the surface with 3 hfac on its Hf atom and 3 F fewer the ligands come within 2.7 Å of their periodic images, so its energy is that of a crowded layer."]}, "run_times": ["r²SCAN+rVV10 relaxation in our DFT code, with the learned potential PET-MAD choosing the steps, 20 runs (92 to 136 atoms): 44 to 209 s each on 16 vCPUs (AMD EPYC, AMD EPYC 9755, Intel Xeon).", "r²SCAN+rVV10 single point in our DFT code, with a search for lower electronic states, 20 runs (92 to 136 atoms): 86 to 400 s each on 16 vCPUs (AMD EPYC, AMD EPYC 9755, Intel Xeon).", "search for low forms with the learned potential PET-MAD and D3(BJ), 8 runs (92 to 136 atoms): 970 to 3,424 s each on 16 vCPUs (AMD EPYC, Intel Xeon).", "search for low forms with the learned potential PET-MAD and D3(BJ), 2 runs (92 to 97 atoms): 1,340 to 1,864 s each on 32 vCPUs (AMD EPYC, Intel Xeon).", "rev-vdW-DF2 single point in our DFT code, with a search for lower electronic states, 5 runs (92 to 136 atoms): 71 to 135 s each on 16 vCPUs (AMD EPYC, AMD EPYC 9755, Intel Xeon 6975P-C).", "RPBE single point in our DFT code, with a search for lower electronic states, 5 runs (92 to 136 atoms): 41 to 106 s each on 16 vCPUs (AMD EPYC, AMD EPYC 9755, Intel Xeon 6975P-C).", "HSE06-D3(BJ) single point in our DFT code, with a search for lower electronic states, 2 runs (97 to 123 atoms): 20 to 22 s each on one H100.", "ωB97M-V single point in our DFT code, with a search for lower electronic states (97 atoms): 52 s on one H100.", "ωB97M-V single point in our DFT code, with a search for lower electronic states, 3 runs (92 to 136 atoms): 46 to 50 s each on one H200.", "HSE06-D3(BJ) single point in our DFT code, with a search for lower electronic states, 2 runs (92 to 136 atoms): 20 to 21 s each on one H200.", "search for a molecule's low forms with the learned potential OrbMol-v2, 4 runs (2 to 44 atoms): 16 to 222 s each on 8 vCPUs (AMD EPYC, Intel Xeon).", "r²SCAN+rVV10 relaxation of a molecule in our DFT code, with the learned potential OrbMol-v2 choosing the steps, 5 runs (2 to 44 atoms): 12 to 130 s each on 16 vCPUs (AMD EPYC).", "r²SCAN+rVV10 single point of a molecule in our DFT code, with a search for lower electronic states, 3 runs (15 to 44 atoms): 29 to 102 s each on 16 vCPUs (AMD EPYC).", "rev-vdW-DF2 single point of a molecule in our DFT code, with a search for lower electronic states, 2 runs (15 to 44 atoms): 20 to 55 s each on 16 vCPUs (AMD EPYC).", "RPBE single point of a molecule in our DFT code, with a search for lower electronic states, 2 runs (15 to 44 atoms): 13 to 36 s each on 16 vCPUs (AMD EPYC).", "HSE06-D3(BJ) single point of a molecule in our DFT code, with a search for lower electronic states, 3 runs (5 to 44 atoms): 11 to 19 s each on one H200.", "ωB97M-V single point of a molecule in our DFT code, with a search for lower electronic states, 2 runs (15 to 44 atoms): 22 to 44 s each on one H200.", "r²SCAN+rVV10 single point of a molecule in our DFT code, with a search for lower electronic states, 2 runs (2 to 5 atoms): 32 to 57 s each on 8 vCPUs (AMD EPYC).", "rev-vdW-DF2 single point of a molecule in our DFT code, with a search for lower electronic states, 2 runs (2 to 5 atoms): 18 to 22 s each on 8 vCPUs (AMD EPYC).", "RPBE single point of a molecule in our DFT code, with a search for lower electronic states, 2 runs (2 to 5 atoms): 9 to 11 s each on 8 vCPUs (AMD EPYC).", "HSE06-D3(BJ) single point of a molecule in our DFT code, with a search for lower electronic states (2 atoms): 19 s on 8 vCPUs (AMD EPYC).", "ωB97M-V single point of a molecule in our DFT code, with a search for lower electronic states (2 atoms): 66 s on 8 vCPUs (AMD EPYC).", "ωB97M-V single point of a molecule in our DFT code, with a search for lower electronic states (5 atoms): 17 s on one H100.", "HSE06-D3(BJ) single point in our DFT code, with a search for lower electronic states (92 atoms): 822 s on 16 vCPUs (AMD EPYC 9755).", "ωB97M-V single point in our DFT code, with a search for lower electronic states (92 atoms): 2,588 s on 16 vCPUs (AMD EPYC)."]}